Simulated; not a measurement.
{"fragment": "MoO2(acac)2", "formula": "MoC10H14O6", "covered_by": "Si*, 9 in the cell, or 5.4 a nm²", "abbreviations": {"acac": "acetylacetonate, C5H7O2"}, "face": "Mo(321)", "about": "Part of a network of reactions for the thermal atomic layer deposition of Mo on itself. The slab was cut from the crystal at rev-vdW-DF2's lattice (a = 3.149 Å), and is 8.2 Å thick, with its lowest 45% of atoms held. It has narrow (110) terraces, between close-packed steps. In rev-vdW-DF2's tests of this slab with Cl, CO and an adatom, a finer k-mesh than the energies' moved an energy of adsorption by up to 0.02 eV (0.9%), a wider cell (where the site was the same) by 0.010 eV (0.5%), and more held layers by 0.007 eV (0.4%), where the percentages are of those energies' mean size.", "method": "Plane-wave PAW DFT in our DFT code. rev-vdW-DF2 made the structures and vibrations, from starts that learned potentials proposed, and r²SCAN+rVV10, optB88-vdW and RPBE are single points on those structures. optB88-vdW is close kin to rev-vdW-DF2, so their agreement shows little. RPBE has no dispersion, so it binds large fragments too weakly, to the slab and to each other. A star marks what is adsorbed. Energies are electronic, with no zero-point energy unless they say so. PET-MAD ran with D3 dispersion. The slab is Mo99, with its lowest 45 atoms held, in a cell of 1.67 nm² by 27.5 Å, with a dipole correction. Its k-mesh is 2×2 shifted for structures and 2×2 shifted for energies, which are extrapolated from a Gaussian smearing of 0.2 eV. Each energy had a search for lower electronic states. rev-vdW-DF2's also tested for a magnet, and the other methods have spin only where it found one. In a bond or a structure the slab's atoms are marked (s) and the layer's (l), and z is from the slab's highest atom under the layer alone. Atoms count as bonded within 1.22 times the sum of their covalent radii plus 0.1 Å, and hollows of different stacking aren't told apart. Wavenumbers are with the slab held still, so by the reduced mass the stretch of a bond to one of its atoms is too low, by up to about half where that atom is much the lighter. The layer is held still too, so the stretch of a heavy atom's bond to one of its light atoms can be several times too low. The layer serves as the surface. Its atoms stay near their places in the lowest arrangement found in which all touch the slab, and none of the slab's moves by over about 1.8 Å. Each energy is taken against that layer alone. Whatever the equation names is added to the whole layer. Whether such a layer would form, or last at a process's temperature, isn't tested here.", "the_layer_alone_in_rev-vdW-DF2": {"copies_by_their_bonds": {"Si to 6 Mo": 9}, "contacts_of_bonding_length_between_copies": {"Si–Si": 9}}, "known_errors": ["Against 9 binding energies of H, O and small molecules on Ru, Rh and Ir, derived from measurements, the mean absolute error was 0.33 eV (29% of the mean size) in rev-vdW-DF2, 0.49 (43%) in r²SCAN+rVV10, 0.33 (29%) in optB88-vdW and 0.29 (25%) in RPBE. In rev-vdW-DF2, all of them were too strong. RPBE's error is mostly that of NH₃ and two alkanes, which it binds too weakly or not at all. In rev-vdW-DF2, 7 differences between them of over 0.2 eV (0.61 on average) were 25% off, and 100% had the right sign. So rev-vdW-DF2 missed our pass mark (0.2 eV and 25%, with differences under 50% off and 85% right in sign). Trends between faces are barely tested. No measured case had a halogen, a precursor or a large ligand, or was on Mo or a compound.", "In all 26 whole reactions that were checked against tabulated enthalpies (of metal halides, carbonyls and RuO₄), all four methods put the way from the gaseous precursor to the film too far uphill, by a mean 1.6 to 1.9 eV a molecule (47% to 57% of the mean size). Their spread doesn't show this error, and how it's shared among the steps is unknown.", "That check is of clean faces. Among spectators only two values were checked, water's binding among O on Ru and CO's barrier to burning among O on Rh (with 0.44 of a layer, against the measured 0.5), and the mean absolute error was 0.18 eV (20% of the mean size) in rev-vdW-DF2, 0.33 (37%) in r²SCAN+rVV10, 0.18 (21%) in optB88-vdW and 0.27 (30%) in RPBE. These are too few for a pass.", "A lower arrangement may exist. A fragment that is no step's reactant has seldom had such a start.", "Of 161 random states and tops on covered faces, a search twice as long from another seed found one lower by over 0.1 eV for 29 (18%), by 1.12 eV at most, and only a higher one for 25. It found one for 1 of the 2 that had none.", "In 14 random cases with no spin in the narrower cells, VASP's r²SCAN+rVV10 gave the saddles' heights over their two ends within 0.008 eV of this program's on average (1.0% of their mean size), and 0.04 eV at worst."], "search": "The learned potential PET-MAD relaxed 112 starts, and then 96 changes to the lowest. The starts brought the free molecule down onto the layer, and as that could bond its centre to the surface, 72 more were docked. Another learned potential relaxed the lowest again, with more starts. DFT relaxed 5 of the proposed structures. The given state is from one that was taken from the path of a step.", "reaction": "MoO2(acac)2(g) → MoO2(acac)2*", "its_energy_eV": {"covered": {"rev-vdW-DF2": -4.01, "r²SCAN+rVV10": -4.5, "optB88-vdW": -4.11, "RPBE": -1.24, "range": "3.26 eV, 94% of their mean size (0.49 eV without RPBE)", "signs": "agree"}, "clean": {"rev-vdW-DF2": -7.17, "r²SCAN+rVV10": -8.0, "optB88-vdW": -6.97, "RPBE": -3.54}}, "rise_from_the_clean_face_eV": {"rev-vdW-DF2": 3.15, "r²SCAN+rVV10": 3.51, "optB88-vdW": 2.87, "RPBE": 2.3, "range": "1.21 eV, 41% of their mean size (0.64 eV without RPBE)", "signs": "agree"}, "in_rev-vdW-DF2": {"bonded": "Mo to 3 Mo and 1 Si; O to 3 Mo (×2)", "bonded_on_the_clean_face": "Mo to 6 Mo; O to 2 Mo (×3); C to 1 Mo; C to 3 Mo; H to 1 Mo; C to 2 Mo; O to 3 Mo", "bonds_to_the_slab_Å": {"Mo1–Si(l)": [2.5], "Mo1–Mo(s)": [2.97, 3.1, 3.33], "O30–Mo(s)": [2.09, 2.1, 2.11], "O31–Mo(s)": [2.03, 2.09, 2.16]}, "own_bonds_Å": {"C2–C6": 1.5, "Mo1–O7": 2.11, "C6–O7": 1.28, "C6–C8": 1.4, "C8–C10": 1.4, "C10–C11": 1.5, "Mo1–O15": 2.16, "C10–O15": 1.29, "C16–C20": 1.5, "Mo1–O21": 2.12, "C20–O21": 1.28, "C20–C22": 1.4, "C22–C24": 1.4, "C24–C25": 1.5, "Mo1–O29": 2.09, "C24–O29": 1.29, "Mo1–O30": 2.12, "Mo1–O31": 2.12}, "bader_charge_e": -1.65, "bader_charges_e": {"Mo1": 1.77, "C2": 0.02, "C6": 0.75, "O7": -1.13, "C8": -0.06, "C10": 0.74, "C11": 0.01, "O15": -1.11, "C16": 0.02, "C20": 0.75, "O21": -1.11, "C22": -0.04, "C24": 0.73, "C25": 0.01, "O29": -1.12, "O30": -1.12, "O31": -1.09}, "work_function_eV": {"the_layer_alone": 4.75, "with_it": 3.78}, "wavenumbers_cm-1": "30 38 44 51 57 74 84 88 98 102 105 119 128 144 154 164 189 198 212 235 246 262 264 297 310 369 398 406 409 421 425 429 465 518 523 534 536 559 567 634 642 648 660 754 769 924 932 935 946 996 999 1003 1008 1011 1012 1014 1023 1162 1183 1256 1282 1338 1342 1343 1346 1360 1376 1408 1410 1416 1418 1421 1423 1432 1435 1512 1517 1521 1540 2910 2931 2941 2951 2988 2992 3001 3009 3044 3045 3048 3049 3109 3126", "structure_Å": "Mo1 0.00 0.00 2.14; C2 -2.22 2.69 4.80; H3 -3.18 2.65 5.34; H4 -2.27 3.49 4.04; H5 -1.42 2.96 5.50; C6 -1.89 1.39 4.12; O7 -0.72 1.34 3.60; C8 -2.83 0.35 4.08; H9 -3.77 0.51 4.61; C10 -2.64 -0.91 3.50; C11 -3.68 -1.97 3.68; H12 -4.40 -1.71 4.47; H13 -3.20 -2.93 3.91; H14 -4.23 -2.11 2.73; O15 -1.63 -1.26 2.77; C16 1.16 -2.20 5.80; H17 1.48 -3.16 5.36; H18 0.10 -2.32 6.09; H19 1.76 -2.00 6.69; C20 1.28 -1.11 4.78; O21 0.55 -1.27 3.74; C22 2.16 -0.04 4.96; H23 2.73 0.04 5.88; C24 2.41 0.86 3.92; C25 3.45 1.94 4.03; H26 4.22 1.79 3.26; H27 3.92 1.95 5.02; H28 2.99 2.91 3.83; O29 1.82 0.81 2.78; O30 -1.75 0.53 1.06; O31 0.50 1.72 1.01; Mo(s) 1.05 0.49 -0.59; Mo(s) -1.36 -0.82 -0.52; Mo(s) -1.19 2.29 0.04; Si(l) 1.00 -1.86 0.81; Mo(s) -3.55 0.88 0.07; Mo(s) 1.28 3.49 0.04"}, "notes": ["MoO2(acac)2* is bound differently on the clean face (Mo to 6 Mo; O to 2 Mo (×3); C to 1 Mo; C to 3 Mo; H to 1 Mo; C to 2 Mo; O to 3 Mo), so the two faces' values are of unlike states."], "doubts": ["Some of these results are doubtful; see the notes after them."], "notes_on_the_results": {"doubts": ["In rev-vdW-DF2 1 of 5 starts of MoO2(acac)2* on the clean face didn't stay as they were. The lowest of those became MoO(acac)2* + O*, 1.25 eV above the given state, which may be short-lived."]}, "run_times": ["a search for a fragment's layers with the learned potential PET-MAD (139 atoms): 3,934 s on 16 vCPUs (Intel Xeon).", "anneals by molecular dynamics, and relaxations with a learned potential, and not DFT (108 atoms): 83 s on one shared H100.", "relaxations with a learned potential, and not DFT, 2 runs (108 to 139 atoms): 2 to 55 s each on one shared H100.", "rev-vdW-DF2 relaxation of a slab in our DFT code, 7 runs (108 to 139 atoms): 119 to 2,906 s each on 16 vCPUs (AMD EPYC, Intel Xeon).", "rev-vdW-DF2 single point on a slab in our DFT code, with a search for lower electronic states, 4 runs (108 to 139 atoms): 209 to 1,113 s each on 16 vCPUs (Intel Xeon).", "a search for a fragment's poses with the learned potential PET-MAD (139 atoms): 3,669 s on 16 vCPUs (Intel Xeon).", "r²SCAN+rVV10 single point on a slab in our DFT code, with a search for lower electronic states, 2 runs (108 to 139 atoms): 378 to 436 s each on 16 vCPUs (Intel Xeon).", "optB88-vdW single point on a slab in our DFT code, with a search for lower electronic states, 2 runs (108 to 139 atoms): 100 to 129 s each on 16 vCPUs (Intel Xeon).", "RPBE single point on a slab in our DFT code, with a search for lower electronic states, 2 runs (108 to 139 atoms): 72 to 119 s each on 16 vCPUs (Intel Xeon).", "rev-vdW-DF2 force constants of an adsorbate by finite differences in our DFT code, 6 runs (139 atoms): 1,557 to 2,214 s each on 16 vCPUs (Intel Xeon)."]}